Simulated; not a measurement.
{"formula": "Tl2Ni3S4", "space_group": "Fmmm", "property": "refractive index and optical absorption", "method": {"name": "r²SCAN by independent particles, moved to HSE06's gap, without excitons, local fields, phonons or spin–orbit coupling", "program": "dft"}, "notes": ["The onsets share the error of HSE06's gap. In our tests on eight compounds of Cr, Fe, Co or Ni without moments, HSE06's gap was always wider than the measured one, by 0.5 to 2.3 eV, about as much as it lay above plain r²SCAN's.", "Coordinates of k are in the reciprocal axes of the conventional cell."], "caution": "Some of these results are doubtful; see the notes after them.", "structure": {"cell": {"a": 5.798, "b": 9.986, "c": 12.916}, "sites": [["Tl", "8i", 0, 0, 0.3477], ["Ni", "4a", 0, 0, 0], ["Ni", "8e", 0.25, 0.25, 0], ["S", "16m", 0, 0.1666, 0.1112]], "relaxed_in": "r²SCAN", "starting_structure": "a calculated one, made by putting other elements into a structure from the Materials Project or the Crystallography Open Database and relaxing it with the learned potential PET-OMat"}, "values": {"refractive_index_at_long_wavelengths": 3.06, "electronic_permittivity": 9.37, "refractive_index_at_589_nm": 3.89, "refractive_index_at_589_nm_by_polarisation": {"along a": 3.77, "along b": 3.88, "along c": 4.07}, "birefringence_at_long_wavelengths": 0.101, "birefringence_at_589_nm": 0.305, "abbe_number": null, "onset_of_direct_absorption_at_1_per_μm_eV": 1.95, "onset_above_band_gap_eV": 0.6, "onset_of_direct_absorption_at_10_per_μm_eV": 2.04, "direct_absorption_at_589_nm_per_μm": 12, "efficiency_of_an_ideal_solar_cell_0.5_μm_thick_by_direct_absorption_percent": 17.5}, "ground_state": {"method": "r²SCAN", "program": "dft", "energy_above_hull_meV_per_atom": 0, "magnetic_order": "none"}, "notes_on_the_results": {"notes": ["The shift to HSE06's gap, of 0.82 eV, is probably set by d or f levels. It would then be false for the other transitions, and this spectrum far from the real one.", "Every transition is moved up by 0.82 eV, which makes the least direct gap 1.53 eV, as in HSE06. The band gap in HSE06 is 1.35 eV, and without phonons nothing is absorbed between the two.", "The transition across r²SCAN's least direct gap, at a point near k = (0.34, 1, 0.39), is forbidden or nearly so: its Kane energy 2|p|²/m is under 0.01 eV. The first transition at that point whose mean Kane energy is 1 eV or more lies 1.66 eV higher.", "Direct absorption that is under 1 per μm, but can still matter in a thick piece, begins at the least direct gap of 1.53 eV.", "Some polarisation reaches 1 per μm at 1.86 eV, and at 1.99 eV all of them do, a spread of 0.13 eV. By axis, it is first reached at 1.97 eV along a, 1.99 eV along b and 1.86 eV along c.", "Up to 9 eV, the mean ε₂, smoothed by 0.1 eV, has peaks of 14 at 3.3 eV, 9.5 at 4.0 eV, 8.8 at 5.3 eV and 6.4 at 7.6 eV.", "Light of 589 nm lies above the direct gap, so the index there is the real part of a complex one, which we haven't tested and which can change fast with the wavelength. The mean index rises by 0.1142 from 656 to 486 nm, for an Abbe number of 25.2, which doesn't count, since the crystal absorbs at or near those wavelengths.", "Sunlight (AM1.5G) offers 34.7 mA/cm² above the band gap of 1.35 eV, of which a film 500 nm thick on a mirror, with no reflection at its front, absorbs 18.3 by direct transitions. With only the radiative loss of a perfect absorber with that gap, a film's efficiency would be 17.5%. That is as uncertain as the absorption near the edge.", "The shift exceeds the gap that it corrects, so the strength of the absorption near the edge is uncertain. If p, d or f levels of Tl form a band edge, spin–orbit coupling mixes them, which can brighten a weak or forbidden transition, though not one that parity forbids, and can shrink the spread between polarisations.", "Spin–orbit coupling, which is left out, narrows the least direct gap by 0.08 eV, and may move the onsets by as much.", "The remaining notes are on the crystal's structure and ground state.", "Without spin–orbit coupling, a narrow gap in r²SCAN of a compound of Sb, Te, Hg or Tl can be too wide as well as too narrow."], "on_the_method": {"known_error": "In our test on pyrite, in which so large a shift was set by d levels, this method put the edge of absorption over 1 eV too high."}}, "run_times": {"this_property": ["HSE06 single point with band energies (9 atoms, 5×5×5 k-mesh, bands at 6 k-points): 19 s on 16 vCPUs (AMD EPYC).", "r²SCAN single point with independent-particle optics (9 atoms, 192 k-points, 48-point k-mesh for the optics, 104 bands, k·p interpolation between the k-points): 98 s on 4 vCPUs (Intel Xeon).", "r²SCAN single point with independent-particle optics (9 atoms, 192 k-points, 1 k-point for the optics, 29 empty bands): 35 s on 4 vCPUs (Intel Xeon).", "Together these used 14 vCPU-minutes."]}}